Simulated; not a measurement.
{"formula": "Ca2AuGa", "space_group": "Amm2", "property": "electric field gradients and quadrupole couplings", "method": {"name": "r²SCAN", "program": "dft", "known_error": "These runs use's own PAW data, which differ from the ground state's."}, "notes": ["The gradients are for atoms at rest. Vzz is the tensor's principal value of largest size. A coupling is the size of eQVzz/h, for the isotope's tabulated quadrupole moment Q (Stone, IAEA, INDC(NDS)-0833, 2021). A site's number counts its element's sites in the structure's order.", "Spin–orbit coupling is left out, which can move the gradients at and beside Au. In our tests it moved some heavy elements' by next to nothing, and Bi's in Bi₂Se₃ by over half."], "caution": "Some of these results are doubtful; see the notes after them.", "structure": {"cell": {"a": 4.513, "b": 4.158, "c": 10.976}, "sites": [["Ca", "2a", 0, 0, 0], ["Ca", "2b", 0.5, 0, 0.2894], ["Au", "2a", 0, 0, 0.7093], ["Ga", "2b", 0.5, 0, 0.5797]], "relaxed_in": "r²SCAN", "starting_structure": "a calculated one from the Open Quantum Materials Database"}, "values": {"sites": {"Ca1": {"Vzz_1e21_V_per_m2": -0.43, "asymmetry": 0.12, "isotope": "43Ca", "quadrupole_coupling_size_MHz": 0.423, "highest_NQR_line_MHz": 0.091}, "Ca2": {"Vzz_1e21_V_per_m2": -0.74, "asymmetry": 0.14, "isotope": "43Ca", "quadrupole_coupling_size_MHz": 0.727, "highest_NQR_line_MHz": 0.155}, "Au": {"Vzz_1e21_V_per_m2": -28.4, "asymmetry": 0.87, "Vzz_axis": "along a", "isotope": "197Au", "quadrupole_coupling_size_MHz": 376, "highest_NQR_line_MHz": 211}, "Ga": {"Vzz_1e21_V_per_m2": 5.11, "asymmetry": 0.35, "isotope": "69Ga", "quadrupole_coupling_size_MHz": 21.1, "highest_NQR_line_MHz": 10.8}}}, "ground_state": {"method": "r²SCAN", "program": "dft", "energy_above_hull_meV_per_atom": 46, "magnetic_order": "none"}, "notes_on_the_results": {"notes": ["By Löwdin's projections in the DFT code, Au's d orbitals hold 9.64 electrons, and dxy + dx²−y² − (dxz + dyz)/2 − dz² is +0.04, with z along the axis of Vzz. These counts move charge from anions to cations, so they compare only between sites with like neighbours, and to about 0.03 electron. A positive imbalance makes Vzz more positive, but uneven p orbitals, which aren't counted, often outweigh it.", "The gradient at Au is less sure than the known error says. Those of linear gold(I) were 11 to 38% too small, and those of square-planar gold(III) up to 1.9 mm/s off, most of all where the measured one is near zero.", "At Ca1, Ca2 and Ga, a coarser mesh of k-points may change the gradient by up to a quarter, or by 0.04 × 10²¹ V/m² where it is small.", "Where the asymmetry is near 1, Vzz's sign and axis say little."]}, "run_times": {"this_property": ["r²SCAN single point with electric field gradients (4 atoms, 10,240 k-points): 5.2 min on 4 vCPUs (Intel Xeon).", "r²SCAN single point with electric field gradients on a coarser k-mesh as a check (4 atoms, 3,900 k-points): 1.7 min on 4 vCPUs (Intel Xeon).", "r²SCAN single point (4 atoms, 2,112 k-points): 29 s on 4 vCPUs (AMD EPYC).", "Together these used 30 vCPU-minutes."]}}